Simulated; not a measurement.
{"formula": "Sc3RhSi3", "space_group": "Pnma", "property": "relaxed structure and formation energy", "method": {"name": "r²SCAN", "program": "dft", "known_error": "On alloys and other crystals with few anions or none in our tests, it missed measured formation enthalpies by 0.05 eV per atom and volumes by 1.5% on average. Its competing phases and elements may have used one too. Put on one zero, their energies agreed within 0.13 meV per atom in nine of ten, but about one magnetic run in fifty ended in another state."}, "notes": ["A learned potential took the relaxation's first steps, and DFT finished it. No distortion of lower symmetry was looked for, except any that an order of spins or orbitals brings, so the crystal may be unstable against one.", "The hull is built from a list of measured and predicted phases of these elements, in the same method. Most of those were relaxed by a learned potential and then loosely by DFT, which in a few left the potential's cell as it was.", "In our tests the cohesive energies of 22 transition metals missed by 0.4 eV per atom on average, and a compound carries its elements' errors in proportion.", "The states at the Fermi level are averaged over about 0.1 eV.", "A label such as Sc1 counts that element's sites, in the structure's order.", "The formation energy is relative to hcp Sc (ferromagnetic in r²SCAN, unlike the real metal; the moments lower it by about 40 meV per atom), fcc Rh and diamond Si."], "caution": "Some of these results are doubtful; see the notes after them.", "structure": {"cell": {"a": 11.679, "b": 4.016, "c": 10.194}, "sites": [["Sc", "4c", 0.0206, 0.25, 0.1227], ["Sc", "4c", 0.1017, 0.25, 0.42], ["Sc", "4c", 0.2996, 0.25, 0.1581], ["Rh", "4c", 0.1784, 0.25, 0.8887], ["Si", "4c", 0.0446, 0.25, 0.6946], ["Si", "4c", 0.3228, 0.25, 0.5138], ["Si", "4c", 0.3419, 0.25, 0.7494]], "relaxed_in": "r²SCAN", "before_relaxation": {"source": "a calculated one from the Materials Project", "space_group": "Pnma", "cell": {"a": 11.691, "b": 4.023, "c": 10.204}, "sites": [["Sc", "4c", 0.0203, 0.25, 0.1226], ["Sc", "4c", 0.1017, 0.25, 0.4204], ["Sc", "4c", 0.2995, 0.25, 0.1585], ["Rh", "4c", 0.1786, 0.25, 0.8891], ["Si", "4c", 0.0446, 0.25, 0.6949], ["Si", "4c", 0.3229, 0.25, 0.5141], ["Si", "4c", 0.342, 0.25, 0.7496]]}}, "values": {"formation_energy_eV_per_atom": -1.013, "energy_above_hull_meV_per_atom": 0, "cohesive_energy_eV_per_atom": 5.52, "band_gap_eV": 0.0, "states_at_fermi_level_per_eV_per_atom": 0.44, "unenhanced_sommerfeld_coefficient_mJ_per_K2_per_mol_of_atoms": 1.03, "density_g_per_cm3": 4.47, "volume_Å3_per_atom": 17.08, "magnetic_order": "ferromagnetic", "kind_of_order_is_decided_in_this_method": false, "net_moment_μB_per_formula_unit": 0.24, "dimensions_of_bonding": 3, "is_polar": false, "nearest_neighbours_Å": {"Rh–Si": 2.38, "Si–Si": 2.41, "Sc–Si": 2.7}, "neighbours": {"Sc1": "7 Si at 2.70 to 2.93 Å, 3 Rh (1 at 3.01 and 2 at 3.07 Å) and 5 Sc at 3.18 to 3.41 Å", "Sc2": "6 Si (2 at 2.74, 1 at 2.75 and 3 at 2.88 Å), 7 Sc at 3.18 to 3.62 Å and 2 Rh at 3.28 Å", "Sc3": "6 Si (2 at 2.74, 2 at 2.76 and 2 at 2.87 Å), 3 Rh (1 at 3.09 and 2 at 3.10 Å) and 6 Sc at 3.28 to 3.62 Å", "Rh": "4 Si (3 at 2.38 and 1 at 2.52 Å) and 8 Sc at 3.01 to 3.28 Å", "Si1": "1 Si at 2.44 Å, 1 Rh at 2.52 Å and 7 Sc (2 at 2.74, 2 at 2.84 and 3 at 2.88 Å)", "Si2": "2 Rh at 2.38 Å, 1 Si at 2.41 Å and 6 Sc at 2.70 to 2.93 Å", "Si3": "1 Rh at 2.38 Å, 2 Si at 2.41 and 2.44 Å and 6 Sc (2 at 2.74, 2 at 2.76 and 2 at 2.88 Å)"}, "lowest_mixture_of_other_formulas": [{"formula": "ScSi", "space_group": "Cmcm", "share_of_atoms": 0.571, "formation_energy_eV_per_atom": -0.87, "structure_is_from": "the Materials Project"}, {"formula": "ScRhSi", "space_group": "Pnma", "share_of_atoms": 0.429, "formation_energy_eV_per_atom": -1.174, "structure_is_from": "the Materials Project"}], "energy_above_that_mixture_meV_per_atom": -13}, "notes_on_the_results": {"notes": ["Learned potentials relaxed some other structures of this formula and put them higher, and DFT didn't calculate them, so one may still be lower. The nearest is in space group C2/m, and is estimated to lie about 20 meV per atom higher.", "The relaxed crystal is itself among the listed phases, one from the Materials Project, and the Materials Project or the COD lists a sample in its space group.", "The magnetic order is undecided, since the lowest states are too close to rank with confidence. DFT often gives a metal weak moments that the real one lacks, so this one's may not be real."]}, "run_times": {"relaxation_and_ground_state": ["The learned potential PET-MAD, first guess at the structure, which DFT may not use (28 atoms): 11 s on 4 vCPUs (Intel Xeon).", "r²SCAN single point (28 atoms, 20 k-points, spin-polarised): 45 s on 4 vCPUs (AMD EPYC).", "r²SCAN single point, 11 runs: from 9 s (28 atoms, 84 k-points, light settings) to 3.7 min (56 atoms, 54 k-points, spin-polarised, light settings) on 16 vCPUs (AMD EPYC), summing to 11 min.", "r²SCAN relaxation (28 atoms, 84 k-points, spin-polarised, 5 steps): 39 s on 16 vCPUs (AMD EPYC).", "r²SCAN single point with band energies (28 atoms, 216 k-points, bands at 117 k-points, spin-polarised): 1.7 min on 16 vCPUs (AMD EPYC).", "Together these used 3.7 vCPU-hours."]}}